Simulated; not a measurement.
{"formula": "Fe5Ni", "space_group": "P4/mmm", "property": "magnetic ground state among collinear orders", "method": {"name": "r²SCAN", "program": "dft", "known_error": "On metals of V to Ni other than oxides and halides in our tests, it told rightly whether a magnet has a net moment or is an antiferromagnet in 82 of 96, made strong magnets' net moments 14% too large on average, and gave moments to 13 of 22 that have no magnetic order. Its competing phases and elements may have used any of our builds. Put on one zero, their energies agreed within 0.13 meV per atom in nine of ten, but about one magnetic run in fifty ended in another state."}, "notes": ["The moments are spins alone, and a site's is that within a sphere whose radius is about 0.4 of its atom's shortest bond.", "A label such as Fe1 counts that element's sites, in the structure's order.", "Moments that are too large can reverse the polarisation's sign, as they do in iron.", "r²SCAN puts the magnetic metals Cr, Fe and Co too low in energy beside many of their compounds, so one that has been made can seem unstable, most of all where that element is among its competing phases.", "In our tests r²SCAN made most magnetic metals' net moments too large, a few by over half. A weak moment can be several times too large, and even a large one may not be real."], "caution": "Some of these results are doubtful; see the notes after them.", "values": {"magnetic_order": "ferromagnetic", "kind_of_order_is_decided_in_this_method": true, "net_moment_μB_per_formula_unit": 14.51, "magnetisation_T": 2.4, "site_moments_μB": {"Fe1": 2.89, "Fe2": 2.89, "Fe3": 2.88, "Ni": 0.76}, "spin_polarisation_at_fermi_level_percent": -59, "list_of_orders": [{"order": "parallel spins", "energy_meV_per_magnetic_atom": 0}, {"order": "spins opposed in none of the Fe1–Fe1 pairs at 2.47 Å, none of the Fe2–Fe3 pairs at 2.64 Å, half of the Fe1–Fe3 pairs at 2.65 Å and none of the Fe2–Fe2 pairs at 3.57 Å", "energy_meV_per_magnetic_atom": 30}, {"order": "spins opposed in none of the Fe1–Fe1 pairs at 2.47 Å, none of the Fe2–Fe3 pairs at 2.64 Å, none of the Fe1–Fe3 pairs at 2.65 Å and all of the Fe2–Fe2 pairs at 3.57 Å", "energy_meV_per_magnetic_atom": 44}, {"order": "spins opposed in all of the Fe1–Fe1 pairs at 2.47 Å, half of the Fe2–Fe3 pairs at 2.64 Å, half of the Fe1–Fe3 pairs at 2.65 Å and all of the Fe2–Fe2 pairs at 3.57 Å", "energy_meV_per_magnetic_atom": 351}]}, "structure": {"cell": {"a": 2.475, "c": 11.51}, "sites": [["Fe", "1a", 0, 0, 0], ["Fe", "2g", 0, 0, 0.345], ["Fe", "2h", 0.5, 0.5, 0.1733], ["Ni", "1d", 0.5, 0.5, 0.5]], "relaxed_in": "r²SCAN", "starting_structure": "a calculated one from the Alexandria database"}, "ground_state": {"method": "r²SCAN", "program": "dft", "energy_above_hull_meV_per_atom": 63}, "notes_on_the_results": {"notes": ["By their coarse meshes of k-points, the list's energies can be several meV off.", "The polarisation is averaged over about 0.1 eV, and is negative since it favours the minority spin.", "Another structure of this formula, one from Alexandria in space group Cmmm, lies 55 meV per atom below the crystal.", "This is the lowest state found from 28 collinear starts. The list's distances and energies, per Fe or Ni atom, are from rougher runs with fewer k-points, on the structure relaxed from parallel spins. With the two compared states relaxed and with the full k-points, the best other state lies 30 meV per Fe or Ni atom higher. The list leaves out further states, from +77 up."]}}